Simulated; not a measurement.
{"formula": "BaSr(O2)2", "space_group": "C2/m", "property": "elastic stiffness", "method": {"name": "r²SCAN, from the stresses under strains of about 1% with the atoms relaxed, at 0 K", "program": "dft", "known_error": "In our tests of r²SCAN on semiconductors and insulators without moments, the bulk modulus was typically 6% from the measured one (167 crystals), and the shear modulus 4%, mostly too high (57)."}, "notes": ["The constants are the independent ones, in Voigt's notation, with x along a and y in the plane of a and b.", "The first three moduli are a polycrystal's, as Hill's means of Reuss's and Voigt's bounds, and they give the sound speeds and the Debye temperature. The hydrostatic bulk modulus is a single crystal's, in the limit of zero pressure. The minimum conductivity is Cahill's estimate of what vibrations alone would carry in the same solid fully disordered, at high temperature, and isn't the crystal's.", "An elastically stable crystal can still have unstable vibrations.", "The remaining notes are on the crystal's structure and ground state.", "The gap in r²SCAN is typically 20 to 30% too narrow, by our tests."], "caution": "Some of these results are doubtful; see the notes after them.", "structure": {"cell": {"a": 6.689, "b": 5.196, "c": 5.378, "beta": 91.02}, "sites": [["Ba", "2a", 0, 0, 0], ["Sr", "2d", 0, 0.5, 0.5], ["O", "4i", 0.1111, 0, 0.4974], ["O", "4i", 0.3957, 0, 0.044]], "relaxed_in": "r²SCAN", "starting_structure": "a calculated one from the Open Quantum Materials Database"}, "values": {"bulk_modulus_GPa": 56.0, "shear_modulus_GPa": 25.7, "young_modulus_GPa": 66.9, "poisson_ratio": 0.3, "elastically_stable": true, "elastic_constants_GPa": {"C11": 146, "C12": 41.1, "C13": 54.9, "C22": 155, "C23": 46.4, "C33": 48.9, "C44": 31.6, "C55": 29.2, "C66": 36.3, "C15": -7.3, "C25": 1.7, "C35": 11.7, "C46": -3.2}, "density_g_per_cm3": 5.13, "hydrostatic_bulk_modulus_GPa": 41.6, "bulk_modulus_bounds_GPa": [41.6, 70.5], "shear_modulus_bounds_GPa": [18.2, 33.2], "universal_anisotropy_index": 4.8, "bulk_over_shear_modulus": 2.18, "young_moduli_along_x_y_z_GPa": [65.6, 102, 15.1], "linear_compressibilities_along_x_y_z_per_TPa": [-4.78, -1.13, 30.0], "longitudinal_sound_speed_km_per_s": 4.19, "transverse_sound_speed_km_per_s": 2.24, "mean_sound_speed_km_per_s": 2.5, "debye_temperature_K": 298, "minimum_lattice_thermal_conductivity_W_per_m_K": 0.77}, "ground_state": {"method": "r²SCAN", "program": "dft", "energy_above_hull_meV_per_atom": 37, "magnetic_order": "none"}, "notes_on_the_results": {"notes": ["The crystal is so anisotropic that its polycrystal's moduli are only a rough guide."]}, "run_times": {"this_property": ["r²SCAN relaxation in a fixed cell for the elastic constants, 5 runs (6 atoms, 196 k-points): from 9 s (1 step) to 15 s (4 steps) on 4 vCPUs (AMD EPYC), summing to 62 s.", "r²SCAN relaxation in a fixed cell for the elastic constants, 4 runs (6 atoms, 196 k-points): from 9 s to 11 s (both of those: 4 steps) on 16 vCPUs (AMD EPYC), summing to 39 s.", "Together these used 15 vCPU-minutes."]}}